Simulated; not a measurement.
{"formula": "Y3Rh4Sn", "space_group": "R-3m", "property": "electric field gradients and quadrupole couplings", "method": {"name": "r²SCAN", "program": "dft", "known_error": "In our tests on 74 crystals, none a known magnet or with a U, 83 quadrupole couplings lay typically 10% from the measured ones, but small ones can be far off, and in four salts with nearly degenerate d orbitals Fe's Mössbauer splittings were mostly 1.6 to 3 times too large."}, "notes": ["The gradients are for atoms at rest. Vzz is the tensor's principal value of largest size. A site's number counts its element's sites in the structure's order.", "Spin–orbit coupling is left out, which can move the gradients at and beside Sn. In our tests it moved some heavy elements' by next to nothing, and Bi's in Bi₂Se₃ by over half.", "The gradients are those of the magnetic state, whose order, uneven filling of the orbitals or slight distortion can give a site a gradient or an asymmetry that the structure's symmetry forbids. Where it makes a site's atoms differ, the largest is given."], "caution": "Some of these results are doubtful; see the notes after them.", "structure": {"cell": {"a": 4.756, "c": 23.301}, "sites": [["Y", "3a", 0, 0, 0], ["Y", "6c", 0, 0, 0.2457], ["Rh", "6c", 0, 0, 0.1251], ["Rh", "6c", 0, 0, 0.3774], ["Sn", "3b", 0, 0, 0.5]], "relaxed_in": "r²SCAN", "starting_structure": "a calculated one from the Alexandria database"}, "values": {"sites": {"Y1": {"Vzz_1e21_V_per_m2": 0.62, "asymmetry": 0.0}, "Y2": {"Vzz_1e21_V_per_m2": 1.34, "asymmetry": 0.0}, "Rh1": {"Vzz_1e21_V_per_m2": 5.2, "asymmetry": 0.0, "Vzz_axis": "along c (towards a neighbouring Y)"}, "Rh2": {"Vzz_1e21_V_per_m2": -3.04, "asymmetry": 0.0, "Vzz_axis": "along c (along its bonds to Sn and Y)"}, "Sn": {"Vzz_1e21_V_per_m2": -0.93, "asymmetry": 0.0}}}, "ground_state": {"method": "r²SCAN", "program": "dft", "energy_above_hull_meV_per_atom": 49, "magnetic_order": "ferromagnetic", "kind_of_order_is_decided_in_this_method": false}, "notes_on_the_results": {"notes": ["By Löwdin's projections, Rh1's d orbitals hold 8.49 electrons, and dxy + dx²−y² − (dxz + dyz)/2 − dz² is −0.01, with z along the axis of Vzz; Rh2's d orbitals hold 8.46 electrons, and dxy + dx²−y² − (dxz + dyz)/2 − dz² is +0.03, with z along the axis of Vzz. These counts move charge from anions to cations, so they compare only between sites with like neighbours, and to about 0.03 electron. A positive imbalance makes Vzz more positive, but uneven p orbitals, which aren't counted, often outweigh it.", "At Y1, Y2 and Sn, a coarser mesh of k-points may change the gradient by up to a quarter, or by 0.04 × 10²¹ V/m² where it is small.", "The remaining notes are on the crystal's structure and ground state.", "The magnetic order is undecided, since the lowest states are too close to rank with confidence. DFT often gives a metal weak moments that the real one lacks, so this one's may not be real."]}, "run_times": {"this_property": ["r²SCAN single point with electric field gradients, 2 runs (8 atoms, spin-polarised): 32 s (1,323 k-points) and 63 s (2,916 k-points) on 16 vCPUs (AMD EPYC).", "r²SCAN single point (8 atoms, 784 k-points, spin-polarised): 34 s on 16 vCPUs (AMD EPYC).", "Together these used 34 vCPU-minutes."]}}